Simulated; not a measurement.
{"formula": "CaB2O(OH)6·2H2O", "space_group": "P-1", "property": "Seebeck coefficient against doping and temperature", "of": {"carriers": "holes"}, "method": {"name": "Boltzmann equation at a constant relaxation time, on HSE06's bands with spin–orbit coupling, as our own script fitted them to its levels and r²SCAN's", "program": "The DFT code and BoltzTraP2 26.3.1", "known_error": "In our only tests with gaps over 1 eV in r²SCAN, on three oxides and TiCoSb, whose gaps reach 2.2 eV, it fell short of all 14 measured coefficients, typically by a third."}, "notes": ["BoltzTraP2 interpolated the bands from 164 k-points that symmetry leaves distinct, and misses further points near the edges by about 1 meV.", "Each mass is that of one parabolic band with as many holes and the same conductivity or Seebeck coefficient.", "The values without an axis are for grains of all orientations side by side. In so low a symmetry the axes are the conductivity's principal ones, which are found anew at each doping and temperature.", "While one sign of carrier conducts, the coefficient depends on how the relaxation time changes with energy, and not on its length. The second set of values has scattering in proportion to the density of states, which in doped crystals missed measurements by more, nearly always falling short, and sometimes had the wrong sign.", "Doping only moves the Fermi level in the static crystal's bands, which is crude at 10²¹ per cm³. Phonon drag and polarons are left out, and whether the crystal can be so doped or so heated isn't calculated.", "The remaining notes are on the crystal's structure and ground state.", "The gap in r²SCAN+rVV10 is typically 20 to 30% too narrow, by our tests."], "caution": "Some of these results are doubtful; see the notes after them.", "structure": {"cell": {"a": 6.451, "b": 7.709, "c": 8, "alpha": 68.81, "beta": 68.27, "gamma": 74.08}, "sites": [["Ca", "2i", 0.0952, 0.501, 0.2366], ["H", "2i", 0.0873, 0.1766, 0.6062], ["H", "2i", 0.1525, 0.7513, 0.4205], ["H", "2i", 0.2106, 0.1952, 0.0451], ["H", "2i", 0.1781, 0.8999, 0.0422], ["H", "2i", 0.2625, 0.9954, 0.2731], ["H", "2i", 0.3063, 0.934, 0.4763], ["H", "2i", 0.3805, 0.982, 0.6937], ["H", "2i", 0.4078, 0.2663, 0.7043], ["H", "2i", 0.3975, 0.4197, 0.4464], ["H", "2i", 0.5083, 0.3243, 0.9939], ["B", "2i", 0.1244, 0.8219, 0.8435], ["B", "2i", 0.3499, 0.4991, 0.7926], ["O", "2i", 0.0138, 0.7068, 0.4422], ["O", "2i", 0.1186, 0.0944, 0.1175], ["O", "2i", 0.1522, 0.6461, 0.8058], ["O", "2i", 0.2061, 0.784, 0.006], ["O", "2i", 0.2412, 0.9692, 0.6814], ["O", "2i", 0.3016, 0.3845, 0.6995], ["O", "2i", 0.3557, 0.3832, 0.9857], ["O", "2i", 0.3619, 0.9123, 0.3503], ["O", "2i", 0.4319, 0.4363, 0.3124]], "relaxed_in": "r²SCAN+rVV10", "starting_structure": "a measured one from the Crystallography Open Database"}, "values": {"net_doping_per_cm3": [1e+18, 1e+19, 1e+20, 1e+21], "seebeck_coefficient_microvolt_per_K": {"300 K": [736, 537, 339, 138], "600 K": [786, 588, 390, 191], "900 K": [826, 628, 430, 233]}, "seebeck_coefficient_with_scattering_by_density_of_states_microvolt_per_K": {"300 K": [708, 510, 312, 125], "600 K": [778, 580, 382, 187], "900 K": [820, 621, 423, 227]}, "seebeck_coefficient_by_axis_microvolt_per_K": {"best conducting": {"300 K": [754, 556, 357, 156], "600 K": [790, 592, 393, 191], "900 K": [818, 620, 421, 222]}, "second": {"300 K": [713, 515, 316, 109], "600 K": [763, 564, 366, 168], "900 K": [811, 613, 415, 227]}, "third": {"300 K": [704, 505, 306, 103], "600 K": [814, 616, 419, 236], "900 K": [884, 686, 488, 289]}}, "conductivity_over_relaxation_time_1e18_per_ohm_m_s": {"300 K": [0.0018, 0.018, 0.18, 1.5], "600 K": [0.0011, 0.011, 0.11, 1.0], "900 K": [0.00087, 0.0086, 0.086, 0.8]}, "conductivity_over_relaxation_time_by_axis_1e18_per_ohm_m_s": {"best conducting": {"300 K": [0.0032, 0.032, 0.31, 2.9], "600 K": [0.0022, 0.022, 0.22, 2.0], "900 K": [0.0016, 0.016, 0.16, 1.5]}, "second": {"300 K": [0.0016, 0.016, 0.15, 1.2], "600 K": [0.00081, 0.0081, 0.079, 0.67], "900 K": [0.00056, 0.0056, 0.055, 0.5]}, "third": {"300 K": [0.00069, 0.0069, 0.067, 0.48], "600 K": [0.0004, 0.004, 0.04, 0.35], "900 K": [0.00039, 0.0039, 0.038, 0.37]}}, "fermi_level_below_the_valence_band_top_eV": {"300 K": [-0.17, -0.12, -0.05, 0.01], "600 K": [-0.4, -0.28, -0.16, -0.03], "900 K": [-0.63, -0.45, -0.27, -0.08]}, "conductivity_mass_in_electron_masses": {"300 K": [16, 16, 16, 19], "600 K": [25, 25, 25, 28], "900 K": [33, 33, 33, 35]}, "seebeck_mass_in_electron_masses": {"300 K": [6.5, 6.5, 6.4, 5.5], "600 K": [4.8, 4.8, 4.8, 4.4], "900 K": [4.4, 4.4, 4.4, 4.2]}, "highest_power_factor_over_relaxation_time_1e10_W_per_m_K2_s": {"300 K": 3.3, "600 K": 3.7, "900 K": 4.4}, "doping_at_that_power_factor_per_cm3": {"300 K": 5e+20, "600 K": 1e+21, "900 K": 1e+21}, "seebeck_coefficient_at_that_power_factor_microvolt_per_K": {"300 K": 196, "600 K": 194, "900 K": 233}, "gap_of_these_bands_eV": 7.27}, "ground_state": {"method": "r²SCAN+rVV10", "program": "dft", "energy_above_hull_meV_per_atom": 0, "magnetic_order": "none"}, "notes_on_the_results": {"notes": ["The holes are so heavy that they may hop rather than move in bands, which the calculation assumes.", "The bands are r²SCAN's, corrected by a fit to HSE06's own levels at 37 k-points. Near the edges the fit misses a point that is left out of it by about 1 meV, on average.", "The bands have a gap of 7.27 eV, against a gap of 6.00 eV in r²SCAN with spin–orbit coupling.", "Within 0.3 eV of their top, the valence bands have maxima at the zone-boundary point k = (0, 0.5, 0.5) (one valley), at the zone-boundary point k = (0.5, 0.5, 0.5) (one valley, 0.14 eV lower), at the zone-boundary point k = (0, 0.5, 0) (one valley, 0.14 eV lower) and at a point near k = (0.18, 0.27, −0.13) (2 valleys, 0.26 eV lower). Here k is in the reciprocal axes of the conventional cell. Valleys with a barrier of under 15 meV between them count as one.", "The highest power factor is sought among the dopings of 10¹⁷ to 10²¹ per cm³ that give the coefficient the carriers' own sign, and leave the Fermi level within 0.5 eV of the gap. At 900 K it is still rising at one of those limits."]}, "run_times": {"this_property": ["r²SCAN single point, 2 runs (44 atoms): 8 s (36 k-points) and 16 s (120 k-points) on 16 vCPUs (AMD EPYC).", "r²SCAN single point with band energies, 2 runs (44 atoms, 36 k-points): 9 s (bands at 29 k-points) and 25 s (bands at 144 k-points) on 16 vCPUs (AMD EPYC).", "r²SCAN+SOC single point with band energies, 6 runs (44 atoms, 36 k-points): from 23 s (bands at 7 k-points) to 54 s (bands at 56 k-points) on 16 vCPUs (AMD EPYC), summing to 3.6 min.", "Gaussian-process model of a hybrid's correction to the bands, 3 runs: 1 to 2 s each on 4 vCPUs (AMD EPYC), summing to 4 s.", "HSE06+SOC single point with band energies, 3 runs (44 atoms, 12 k-points, light settings): from 60 s (bands at 9 k-points) to 73 s (bands at 12 k-points) on 32 vCPUs (AMD EPYC), summing to 3.3 min.", "BoltzTraP2, band interpolation and Boltzmann transport (44 atoms, 13 bands, 164 irreducible k-points): 6 s on 4 vCPUs (AMD EPYC).", "BoltzTraP2, band interpolation and search for valleys (44 atoms, 13 bands, 164 irreducible k-points): 3 s on 4 vCPUs (AMD EPYC).", "Together these used 3.0 vCPU-hours."]}}